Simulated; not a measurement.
{"formula": "CdGa4As4S", "space_group": "R3m", "property": "point defect", "of": {"defect": "O on As's site", "site": ["As", "3a", 0, 0, 0.0521]}, "method": {"name": "HSE06 supercell at one k-point, with the atoms held where r²SCAN left them after a search in PBEsol, and corrected for its size", "program": "VASP 6.6.1, with our DFT code for the band gap and the permittivities, and pydefect 0.10.1 for the correction", "known_error": "Twenty donors' levels were 0.13 eV from measured ones on average, but the eight deeper than 0.1 eV were 0.3 off and the worst 1.2."}, "notes": ["Only the nearest neighbours are listed, so longer bonds may be left out."], "structure": {"cell": {"a": 4.02, "c": 49.762}, "sites": [["Cd", "3a", 0, 0, 0], ["Ga", "3a", 0, 0, 0.1997], ["Ga", "3a", 0, 0, 0.4016], ["Ga", "3a", 0, 0, 0.5984], ["Ga", "3a", 0, 0, 0.8006], ["As", "3a", 0, 0, 0.0521], ["As", "3a", 0, 0, 0.2492], ["As", "3a", 0, 0, 0.4512], ["As", "3a", 0, 0, 0.8502], ["S", "3a", 0, 0, 0.6447]], "relaxed_in": "r²SCAN", "starting_structure": "a calculated one from the Materials Project"}, "values": {"host_band_gap_eV": 1.24, "stable_charges": [1, -1], "further_charges_may_be_stable": true, "transition_levels": [{"charges": "+1/-1", "above_valence_band_eV": 0.93, "below_conduction_band_eV": 0.31}]}, "ground_state": {"method": "r²SCAN", "program": "our DFT code", "energy_above_hull_meV_per_atom": 7, "magnetic_order": "none"}, "notes_on_the_results": {"notes": ["Charges from +1 to −1 were calculated, in a supercell of 70 atoms whose images lie 10.6 Å apart. There, at one mean-value k-point, away from Γ, VASP relaxed eleven defect structures with PBEsol, and then, with r²SCAN, the best at each charge that the defect held. A relaxation stops, often at its first step in the second functional, once it is predicted to gain under 4 meV more in the first or 8 meV in the second, and that gain is counted. One that runs out of steps may have up to 50 meV left. The size correction (after Kumagai and Oba) uses a static permittivity of 12.7 to 13.0 by axis. Of three sites it is on the one that is lowest at a charge of +1, by 0.19 and 0.20 eV in PBEsol. Its other charges were started only there, and on another site its levels may differ. Of the four sites that As has, only three were calculated.", "VASP then ran HSE06 on three of the defect's structures and on the perfect cell, with the atoms held. Those are the states that were stable in r²SCAN or might become so, and the hybrid hasn't tested any other charge. The valence-band top is the perfect cell's highest level, moved by r²SCAN's step from its k-point to the true top, and the gap of 1.2 eV is HSE06's by our DFT code.", "As the Fermi level rises through the gap, the defect's charge goes from +1 to −1. (+1/−1) lies 0.93 eV above the valence-band top and 0.31 eV below the conduction-band bottom. It takes more than one electron at once, but there the charge 0 lies 0.09 eV higher, so near that a negative U isn't shown.", "Counting from the valence-band top, the study from r²SCAN's energies, in the same gap, has (+1/−1) at 0.79 eV.", "At a charge of +1, it has 3 Ga at 2.13 to 2.18 Å and 1 Cd at 2.46 Å, where As had 3 Ga at 2.46 Å and 1 Cd at 2.59 Å. At a charge of −1, it has 2 Ga at 1.86 Å and 1 Cd at 2.51 Å, where As had 3 Ga at 2.46 Å and 1 Cd at 2.59 Å (of which 1 Ga is now 3.16 Å away), and lies 1.0 Å off the site, and one Cd atom has moved 1.1 Å towards the defect's site.", "The remaining notes are on the crystal's structure and ground state.", "At its size, the gap in r²SCAN is typically 20 to 40% too narrow, by our tests, and can be under half the real one."]}, "run_times": {"this_property": ["Our DFT code, r²SCAN single point (10 atoms, 49 k-points): 11 s on 4 vCPUs (AMD EPYC).", "Our DFT code, HSE06 single point (10 atoms, 100 k-points): 47 min on 16 vCPUs (AMD EPYC).", "Our DFT code, r²SCAN single point with band energies (10 atoms, 100 k-points, bands at 4 k-points): 13 s on 4 vCPUs (AMD EPYC).", "Our DFT code, r²SCAN DFPT Γ-point phonons, permittivity and Born charges with their ground state (10 atoms, 121 k-points, 484-point k-mesh for the density and further k-points of its own for the field's response): 3.7 min on 16 vCPUs (AMD EPYC).", "pydefect, finite-size charge corrections, 18 runs: 2 to 4 s each on 4 vCPUs, summing to 44 s.", "Its runs, timed or not, include those on the perfect crystal, and the semilocal search for the defect's structures."]}}